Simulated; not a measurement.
{"formula": "CaBeB2O5", "space_group": "P2_1/c", "property": "orbital make-up of the electronic states", "method": {"name": "r²SCAN, with Löwdin's projections of the states", "program": "our DFT code", "known_error": "In our tests on 61 crystals, our DFT code and VASP agreed within 0.05 eV on a centre and 1 point on a share nine times in ten, but another choice of orbitals often changes a share by 10 to 60% of itself, and typically moves a centre by 0.1 eV, or by 0.3 for an early metal's d and 0.7 for a metal's p."}, "notes": ["Our DFT code projects the states on free atoms' orbitals, made orthogonal by Löwdin's method, and our own script averages over energy, so counts and shares are approximate.", "A shell's centre is the mean energy of the middle 80% of its filled states, over all its element's atoms, and its marks are the means around their 10% and 90% points. Its count includes its share of the bonds, so a formally empty shell has one too.", "What a shell has below the lowest energy that is counted, as in the 2s bands of N, O and F, is left out, so its count can be short.", "Energies are from the valence-band top, and states are counted down to −12 eV. A shell may have gaps between its marks, so its centre is a mean and needn't be a level. Weight in a distant band can pull a mark far out, and the centre too.", "The shares of the highest filled and the lowest empty state are means over any states that are degenerate with them. Those within 0.3 eV can differ, since a flatter band nearby can outweigh that state.", "The rest of the states lies in shells that aren't named, such as most elements' outer s, or in no orbital, as between the atoms. At the lowest empty state it is so large that the named shells are a poor description. Most metals' empty p shells aren't projected on, so their neighbours' counts and shares take in part of that weight.", "The empty d shell of Ca is projected on for the shares, and not for the counts.", "The d shell of Ca is wide enough to take in part of the neighbours' states, so its weight in the filled states can be too high.", "The remaining notes are on the crystal's structure and ground state.", "The gap in r²SCAN is typically 20 to 30% too narrow, by our tests."], "values": {"filled_shells": {"B 2p": {"electrons_per_atom": 1.1, "centre_eV": -4.72, "lower_mark_eV": -7.1, "upper_mark_eV": -2.3}, "O 2p": {"electrons_per_atom": 5.0, "centre_eV": -2.65, "lower_mark_eV": -6.4, "upper_mark_eV": -0.4}}, "shares_within_0.3_eV_of_the_valence_band_top_percent": {"O 2p": 95, "Ca 3d": 2, "B 2p": 1, "the rest": 2}, "shares_within_0.3_eV_of_the_conduction_band_bottom_percent": {"Ca 3d": 38, "B 2p": 21, "O 2p": 7, "the rest": 34}, "shares_of_the_highest_filled_state_percent": {"O 2p": 97, "Ca 3d": 1, "the rest": 1}, "shares_of_the_lowest_empty_state_percent": {"Ca 3d": 28, "B 2p": 12, "O 2p": 4, "the rest": 55}}, "structure": {"cell": {"a": 5.183, "b": 3.73, "c": 17.171, "beta": 99.62}, "sites": [["Ca", "4e", 0.225, 0.1298, 0.4268], ["Be", "4e", 0.1055, 0.2498, 0.2109], ["B", "4e", 0.2955, 0.5187, 0.5954], ["B", "4e", 0.4032, 0.7336, 0.7874], ["O", "4e", 0.0753, 0.0854, 0.1236], ["O", "4e", 0.16, 0.5358, 0.783], ["O", "4e", 0.2886, 0.7326, 0.5316], ["O", "4e", 0.372, 0.0047, 0.7234], ["O", "4e", 0.4585, 0.6042, 0.3672]], "relaxed_in": "r²SCAN", "starting_structure": "a measured one from the Crystallography Open Database"}, "ground_state": {"method": "r²SCAN", "program": "our DFT code", "energy_above_hull_meV_per_atom": 0, "magnetic_order": "none"}, "run_times": {"this_property": ["Our DFT code, r²SCAN single point with density of states, 2 runs (36 atoms, 105 k-points, 660-point k-mesh for the density of states): 61 to 77 s each on 16 vCPUs (AMD EPYC).", "Of these, the runs added for the analysis of the shells (methods run: r²SCAN) used 16 vCPU-minutes.", "Of these, the runs added for the analysis of the band edges (methods run: r²SCAN) used 21 vCPU-minutes.", "A calculation may also rest on runs that weren't added for it."]}}